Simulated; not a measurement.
{"formula": "LaIrSn2", "space_group": "Cmcm", "property": "Bader charges", "method": {"name": "r²SCAN, with Bader's analysis of the density", "program": "our DFT code", "known_error": "In our tests on over 100 crystals, our DFT code's and VASP's mean charges of an element differed by 0.01 e in the median, and by about 0.3 e at most, in perchlorates, where our DFT code's match a calculation with all the electrons."}, "notes": ["A Bader charge is not an oxidation state: in a salt it's usually smaller, and in an alloy it also counts how the atoms share the space.", "Our own script averages the atoms' charges, and gives any maximum of the density on a bond between two like atoms of a non-metal or metalloid to those atoms.", "Electrons between the atoms, as in an electride, count as an atom's unless the density has a maximum there.", "The values leave out spin–orbit coupling."], "values": {"mean_charges_e": {"La": 1.47, "Ir": -1.51, "Sn": 0.02}, "mean_basin_volumes_Å3": {"La": 22.9, "Ir": 25.1, "Sn": 23.6}}, "structure": {"cell": {"a": 4.454, "b": 11.447, "c": 7.471}, "sites": [["La", "4c", 0, 0.0686, 0.25], ["Ir", "4c", 0, 0.7989, 0.25], ["Sn", "8f", 0, 0.3495, 0.0452]], "relaxed_in": "r²SCAN", "starting_structure": "a calculated one from the Open Quantum Materials Database"}, "ground_state": {"method": "r²SCAN", "program": "our DFT code", "energy_above_hull_meV_per_atom": 34, "magnetic_order": "none"}, "notes_on_the_results": {"notes": ["The remaining notes are on the crystal's structure and ground state.", "The crystal lies 34 meV per atom above another structure of this formula, one built by analogy with a form of LaRhSn₂, in space group Cmcm too but with its atoms arranged differently."]}, "run_times": {"this_property": ["Our DFT code, r²SCAN single point with Bader charges (8 atoms, 540 k-points): 61 s on 4 vCPUs (Intel Xeon)."]}}